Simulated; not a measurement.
{"formula": "BaP10", "space_group": "Cmc2_1", "property": "point defect", "of": {"defect": "As on P's site", "site": ["P", "4a", 0, 0.1879, 0.5779]}, "method": {"name": "HSE06 supercell at one k-point, with the atoms held where r²SCAN left them after a search in PBEsol, and corrected for its size", "program": "VASP 6.6.1, with our DFT code for the band gap and the permittivities, and pydefect 0.10.1 for the correction", "known_error": "This sort of defect wasn't checked systematically, but donors' levels deeper than 0.1 eV were 0.3 eV from measured ones on average, and anion vacancies' 0.5 eV."}, "notes": ["An electron that might trap itself beside it wasn't sought. Only the nearest neighbours are listed, so longer bonds may be left out.", "The remaining notes are on the crystal's structure and ground state.", "The gap in r²SCAN is typically 20 to 30% too narrow, by our tests."], "caution": "Some of these results are doubtful; see the notes after them.", "values": {"host_band_gap_eV": 1.95, "stable_charges": [0], "transition_levels": []}, "structure": {"cell": {"a": 6.485, "b": 12.864, "c": 12.119}, "sites": [["Ba", "4a", 0, 0.1868, 0], ["P", "4a", 0, 0.0682, 0.4482], ["P", "4a", 0, 0.0907, 0.726], ["P", "4a", 0, 0.1879, 0.5779], ["P", "4a", 0, 0.3901, 0.4005], ["P", "4a", 0, 0.4087, 0.2234], ["P", "4a", 0, 0.4471, 0.9404], ["P", "8b", 0.2453, 0.3746, 0.8409], ["P", "8b", 0.2496, 0.0228, 0.1906]], "relaxed_in": "r²SCAN", "starting_structure": "a calculated one from the Materials Project"}, "ground_state": {"method": "r²SCAN", "program": "our DFT code", "energy_above_hull_meV_per_atom": 0, "magnetic_order": "none"}, "notes_on_the_results": {"notes": ["Charges from +2 to −2 were calculated, in a supercell of 66 atoms whose images lie 11.7 Å apart. There, at one mean-value k-point, away from Γ, VASP relaxed 17 defect structures with PBEsol, and then, with r²SCAN, the best at each charge that the defect held. A relaxation stops, often at its first step in the second functional, once it is predicted to gain under 4 meV more in the first or 8 meV in the second, and that gain is counted. One that runs out of steps may have up to 50 meV left. The size correction (after Kumagai and Oba) uses a static permittivity of 10.1 to 14.3 by axis. Of three sites it is on the one that is lowest at a charge of 0, by 0.21 and 0.35 eV in PBEsol. Its other charges were started only there, and on another site its levels may differ. Of the eight sites that P has, only three were calculated.", "VASP then ran HSE06 on two of the defect's structures and on the perfect cell, with the atoms held. Those are the states that were stable in r²SCAN or might become so, and the hybrid hasn't tested any other charge. The valence-band top is the perfect cell's highest level, moved by r²SCAN's step from its k-point to the true top, and the gap of 1.9 eV is HSE06's by our DFT code.", "The defect is neutral at every Fermi level, with no level found in the gap. No positive state was found to be stable in the gap (though the crossing (+1/0) lies only 0.03 eV inside the valence band). No negative state was found to be stable in the gap.", "Counting from the valence-band top, the study from r²SCAN's energies, in the same gap, has no level in the gap.", "At a charge of 0, it has 2 P at 2.33 Å, where P had 2 P at 2.19 Å."]}, "run_times": {"this_property": ["Our DFT code, r²SCAN single point (22 atoms, 24 k-points): 17 s on 4 vCPUs (Intel Xeon 6975P-C).", "Our DFT code, HSE06 single point with band energies (22 atoms, 75 k-points, bands at 5 k-points): 7.6 min on 32 vCPUs (Intel Xeon).", "Our DFT code, r²SCAN single point with band energies (22 atoms, 75 k-points, bands at 4 k-points): 14 s on 4 vCPUs (AMD EPYC 9R45).", "Our DFT code, r²SCAN DFPT Γ-point phonons, permittivity and Born charges with their ground state (22 atoms, 48 k-points, further k-points of its own for the field's response): 2.4 min on 16 vCPUs (AMD EPYC).", "pydefect, finite-size charge corrections, 14 runs: 2 s each on 4 vCPUs, summing to 28 s.", "Its runs, timed or not, include those on the perfect crystal, and the semilocal search for the defect's structures."]}}